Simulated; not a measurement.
{"formula": "Ni2Sb3", "space_group": "R-3c", "property": "orbital make-up of the electronic states", "method": {"name": "r²SCAN, with Löwdin's projections of the states", "program": "our DFT code", "known_error": "In our tests on 61 crystals, our DFT code and VASP agreed within 0.05 eV on a centre and 1 point on a share nine times in ten, but another choice of orbitals often changes a share by 10 to 60% of itself, and typically moves a centre by 0.1 eV, or by 0.3 for an early metal's d and 0.7 for a metal's p."}, "notes": ["Our DFT code projects the states on free atoms' orbitals, made orthogonal by Löwdin's method, and our own script averages over energy, so counts and shares are approximate.", "A shell's centre is the mean energy of the middle 80% of its filled states, over all its element's atoms, and its marks are the means around their 10% and 90% points. Its count includes its share of the bonds, so a formally empty shell has one too.", "Energies are from the Fermi level, and states are counted down to −12 eV, or −17 for Sb 5s and Sb 5p. A shell may have gaps between its marks, so its centre is a mean and needn't be a level. Weight in a distant band can pull a mark far out, and the centre too.", "Densities of states are of both spins, and are converged to about 5%, except beside narrow peaks and in dips. Those at the Fermi level are averaged over about 0.1 eV, so beside a steep edge they take in its tail.", "The rest of the states lies in shells that aren't named, such as most elements' outer s, or in no orbital, as between the atoms. Most metals' empty p shells aren't projected on, so their neighbours' counts and shares take in part of that weight.", "These states are calculated without spin–orbit coupling, which would split Sb 5p."], "structure": {"cell": {"a": 6.672, "c": 15.333}, "sites": [["Ni", "12c", 0, 0, 0.1625], ["Sb", "18e", 0.3347, 0, 0.25]], "relaxed_in": "r²SCAN", "starting_structure": "a calculated one from the Open Quantum Materials Database"}, "values": {"filled_shells": {"Ni 3d": {"electrons_per_atom": 8.9, "centre_eV": -2.44, "lower_mark_eV": -3.9, "upper_mark_eV": -1.3}, "Sb 5s": {"electrons_per_atom": 1.8, "centre_eV": -9.62, "lower_mark_eV": -11.8, "upper_mark_eV": -4.5}, "Sb 5p": {"electrons_per_atom": 3.4, "centre_eV": -3.59, "lower_mark_eV": -7.2, "upper_mark_eV": -0.9}}, "states_at_the_fermi_level_per_eV_per_atom": 0.48, "mean_states_per_eV_per_atom_in_ranges_from_the_fermi_level": {"−1.5 to 0 eV": 0.57, "−0.3 to 0 eV": 0.44, "0 to 0.3 eV": 0.46, "0 to 1.5 eV": 0.44}, "shares_at_the_fermi_level_percent": {"Sb 5p": 47, "Ni 3d": 40, "Sb 5s": 9, "the rest": 4}, "states_at_the_fermi_level_per_eV_per_atom_of_its_element": {"Ni 3d": 0.47, "Sb 5s": 0.072, "Sb 5p": 0.37}}, "ground_state": {"method": "r²SCAN", "program": "our DFT code", "energy_above_hull_meV_per_atom": 39, "magnetic_order": "none"}, "notes_on_the_results": {"notes": ["Within 1.5 eV of the Fermi level the density of states, per eV and atom and averaged over about 0.1 eV, is highest (0.89) at −1.35 eV. Within 1.5 eV of the Fermi level it is lowest (0.36) at −0.35 eV."]}, "run_times": {"this_property": ["Our DFT code, r²SCAN single point with density of states (10 atoms, 7×7×7 k-mesh, 12×12×12 k-mesh for the density of states): 21 s on 16 vCPUs (AMD EPYC)."]}}